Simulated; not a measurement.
{"formula": "Hg3CdS4", "space_group": "Pmn2_1", "property": "point defect", "of": {"defect": "Cd on Hg's site", "site": ["Hg", "2a", 0, 0.1672, 0]}, "method": {"name": "HSE06 supercell at one k-point, with the atoms held where r²SCAN+rVV10 left them after a search in PBEsol, and corrected for its size", "program": "VASP 6.6.1, with our DFT code for the band gap and the permittivities, and pydefect 0.10.1 for the correction"}, "notes": ["Charges from +2 to −2 were calculated, in a supercell of 48 atoms whose images lie 9.9 Å apart. There, at one mean-value k-point, away from Γ, VASP relaxed 18 defect structures with PBEsol, and then, with r²SCAN+rVV10, the best at each charge that the defect held. A relaxation stops, often at its first step in the second functional, once it is predicted to gain under 4 meV more in the first or 8 meV in the second, and that gain is counted. One that runs out of steps may have up to 50 meV left. The size correction (after Kumagai and Oba) uses a static permittivity of 15.6 to 16.8 by axis, from our DFT code's perturbation theory with r²SCAN. That functional gives this crystal a direct gap of only 0.31 eV, so the permittivity is a rough one, from a coarse k-mesh that avoids the points of high symmetry. Of two sites it is on the one that is lowest at a charge of 0, by 0.00 eV in PBEsol. Its other charges were started only there, and on another site its levels may differ.", "An electron that might trap itself beside it wasn't sought. Only the nearest neighbours are listed, so longer bonds may be left out."], "caution": "Some of these results are doubtful; see the notes after them.", "values": {"host_band_gap_eV": 0.89, "stable_charges": [0], "transition_levels": []}, "structure": {"cell": {"a": 8.323, "b": 7.209, "c": 6.791}, "sites": [["Hg", "2a", 0, 0.1672, 0], ["Hg", "4b", 0.2497, 0.3333, 0.4999], ["Cd", "2a", 0, 0.8327, 0.4997], ["S", "2a", 0, 0.1641, 0.6231], ["S", "2a", 0, 0.8332, 0.1262], ["S", "4b", 0.2486, 0.6673, 0.6229]], "relaxed_in": "r²SCAN+rVV10", "starting_structure": "a calculated one from the Alexandria database"}, "ground_state": {"method": "r²SCAN+rVV10", "program": "our DFT code", "energy_above_hull_meV_per_atom": 36, "magnetic_order": "none"}, "notes_on_the_results": {"notes": ["VASP then ran HSE06 on one of the defect's structures and on the perfect cell, with the atoms held. Those are the states that were stable in r²SCAN or might become so, and the hybrid hasn't tested any other charge. The valence-band top is the perfect cell's highest level, moved by r²SCAN's step from its k-point to the true top, and the gap of 0.9 eV is HSE06's by our DFT code. These values leave out spin–orbit coupling, which narrows the ground state's gap by 0.04 eV.", "The defect is neutral at every Fermi level, with no level found in the gap. No positive state was found to be stable in the gap. No negative state was found to be stable in the gap.", "Counting from the valence-band top, the study from r²SCAN+rVV10's energies, in the same gap, has no level in the gap.", "At a charge of 0, it has 4 S at 2.54 Å, where Hg had 4 S at 2.55 Å.", "Another form of this crystal is 1 meV per atom lower, so this one may be unstable to a distortion that this supercell can't hold.", "The remaining notes are on the crystal's structure and ground state.", "In r²SCAN+rVV10, a gap as narrow as this crystal's is often half the real one, or less."], "on_the_method": {"known_error": "This sort of defect wasn't checked systematically, but donors' levels deeper than 0.1 eV were 0.3 eV from measured ones on average, and anion vacancies' 0.5 eV."}}, "run_times": {"this_property": ["Our DFT code, r²SCAN single point, 2 runs (16 atoms): 17 s (24 k-points) and 50 s (96 k-points) on 4 vCPUs (AMD EPYC).", "Our DFT code, r²SCAN single point with band energies (16 atoms, 72 k-points, bands at 93 k-points): 28 s on 16 vCPUs (AMD EPYC).", "Our DFT code, r²SCAN single point with band energies (16 atoms, 72 k-points, bands at 4 k-points): 35 s on 4 vCPUs (AMD EPYC).", "Our DFT code, HSE06 single point (16 atoms, 54 k-points): 2.0 min on 32 vCPUs (AMD EPYC).", "Our DFT code, r²SCAN single point with band energies (16 atoms, 54 k-points, bands at 4 k-points): 30 s on 4 vCPUs (AMD EPYC).", "Our DFT code, r²SCAN DFPT permittivity and Born charges with their ground state (16 atoms, 24 k-points): 4.3 min on 16 vCPUs (AMD EPYC).", "Our DFT code, r²SCAN DFPT Γ-point phonons with their ground state (16 atoms, 24 k-points): 37 min on 16 vCPUs (AMD EPYC).", "pydefect, finite-size charge corrections, 14 runs: 2 to 4 s each on 4 vCPUs (AMD EPYC), summing to 30 s.", "Its runs, timed or not, include those on the perfect crystal, and the semilocal search for the defect's structures."]}}